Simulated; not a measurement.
{"formula": "V4Zn5", "space_group": "I4/mmm", "property": "phonon-limited electrical resistivity", "method": {"name": "An attempt at harmonic phonons and their coupling to the electrons by linear response in r²SCAN, without spin–orbit coupling, and then at the Boltzmann equation, whose result our own script scales to the converged plasma energy", "program": "dft", "known_error": "In our tests it gave 0.35 to 1.6 times the measured resistivities of 37 compounds, and typically 0.85 times."}, "caution": "Some of these results are doubtful; see the notes after them.", "structure": {"cell": {"a": 8.727, "c": 3.244}, "sites": [["V", "8i", 0.3421, 0, 0], ["Zn", "2a", 0, 0, 0], ["Zn", "8h", 0.3304, 0.3304, 0]], "relaxed_in": "r²SCAN", "starting_structure": "a calculated one from the Materials Project"}, "values": {"resistivity_300K_microohm_cm": null}, "ground_state": {"method": "r²SCAN", "program": "dft", "energy_above_hull_meV_per_atom": 17, "magnetic_order": "antiferromagnetic"}, "notes_on_the_results": {"notes": ["No value is given. The ground state has moments, which a run in PBEsol didn't keep, and this calculation is of the crystal without them.", "The run's numbers follow all the same. They may be far off.", "The DFT code relaxed the crystal again in r²SCAN, where its volume is 1.0% smaller and its cell's proportions change by 3%. Linear response gave its harmonic phonons and their coupling to the electrons, on a mesh that stands for a supercell 16 Å wide. The electrons' smearing of 0.4 eV, with which the phonons were calculated, can hide a weak charge-density wave. For the sums over the Fermi surface, the phonons and their coupling were interpolated onto a much denser mesh.", "By the Boltzmann equation, phonons give a perfect crystal 45.7 μΩ cm at 300 K, as the inverse of its mean conductivity. It is 77.8 in the plane of a and b, and 25.1 along c.", "Carriers, in r²SCAN: a plasma energy of 3.96 eV, 0.81 states per eV per atom at the Fermi level, and a root mean square speed of 0.32 × 10⁶ m/s. The plasma energy is a root mean square over directions. It is 2.98 in the plane of a and b, and 5.42 along c. The density of states is averaged over much less than 0.1 eV, and a mean over that range differs from it.", "Scattering: λ = 1.01, and λ_tr = 0.75 with each collision counted by how much it turns the current. Half of λ_tr comes from phonons under 25.3 meV. The lifetime, by Drude's formula, is 6.81 fs.", "In μΩ cm, the resistivity is 1207 λ_tr over the square of the plasma energy in eV, times 0.93 for how fully 300 K excites the phonons, and times 0.86 for the rest: the current favours the states that scatter least, and the bands change within kT of the Fermi level. With only the temperature and the phonons' excitation changed, as in Ziman's formula, it rises by 0.382% per K at 300 K, and falls to 5.52 μΩ cm at 77 K, where that formula errs high. Half of the resistivity at 77 K comes from phonons under 15.5 meV.", "The mean free path, weighted by the current, is 4.10 nm. A square wire 8 nm wide along c, the best of three directions at right angles, would have 31.1 μΩ cm, if its walls scatter every electron diffusely. Wires in other directions may differ: in our two tests on cubic metals, they gave up to 7% more in NiAl, and about twice as much in ReO₃.", "By Drude's formula, the resistivity is scaled from the plasma energy on the Fermi surface's mesh to the converged one. The mean free path isn't scaled, and its change with the mesh isn't given. With an eighth of the points on the mesh for the Fermi surface, the resistivity comes out within 1%, and the wire's differs by under 1%. The full mesh's density of states is within 3% of the converged one. The phonons' own mesh wasn't refined.", "The Fermi level lies on a narrow peak, where the density of states is 28% above its mean over about 0.2 eV either way. The smeared phonons don't feel that peak, and scattering would wash it out, so λ may be too high. Spin fluctuations are left out, and if they are strong here they would add to the resistivity.", "The remaining notes are on the crystal's structure and ground state.", "DFT often gives a metal weak moments that the real one lacks, so this one's may not be real."]}, "run_times": {"this_property": ["r²SCAN single point, 2 runs (9 atoms): 6 s (81 k-points) and 16 s (768 k-points) on 4 vCPUs (AMD EPYC).", "r²SCAN relaxation (9 atoms, 375 k-points, 7 steps): 17 s on 4 vCPUs (AMD EPYC).", "r²SCAN DFPT electron–phonon coupling with its ground state, Boltzmann resistivity and Eliashberg equations (9 atoms, 192 k-points, 24-point q-mesh, 5,184-point fine k- and q-mesh): 15 min on 60 vCPUs (Intel Xeon).", "Together these used 15 vCPU-hours."]}}